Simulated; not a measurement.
{"formula": "MoNiP", "space_group": "P-62m", "property": "pair of antisites", "of": {"defect": "Mo and Ni on each other's sites", "charge": 0}, "method": {"name": "r²SCAN supercell, relaxed in a fixed cell", "program": "dft", "known_error": "It wasn't checked against measurement; in our tests larger cells changed it by up to 0.52 eV, and may change it by more where the two atoms aren't neighbours or leave their sites."}, "notes": ["Two nearby atoms of unlike elements, from among Mo and Ni, were exchanged in a supercell of 54 atoms that repeats every 9.5 Å, and all atoms were relaxed in the fixed cell."], "caution": "The crystal's structure or ground state is in some doubt; see the notes after the results.", "structure": {"cell": {"a": 5.809, "c": 3.735}, "sites": [["Mo", "3f", 0.414, 0, 0], ["Ni", "3g", 0.7492, 0, 0.5], ["P", "1a", 0, 0, 0], ["P", "2d", "1/3", "2/3", 0.5]], "relaxed_in": "r²SCAN", "starting_structure": "a measured one from the Crystallography Open Database"}, "values": {"energy_to_exchange_two_nearby_atoms_eV": 1.39}, "ground_state": {"method": "r²SCAN", "program": "dft", "energy_above_hull_meV_per_atom": 0, "magnetic_order": "none"}, "notes_on_the_results": {"notes": ["The cheapest pair is Mo–Ni (2.81 Å), whose exchange takes 1.39 eV.", "The mean distance to the atoms that were nearest to each site goes from 2.53 to 2.52 Å with Ni on Mo's site (5 P, which end at 2.27 to 2.72 Å) and from 2.29 to 2.39 Å with Mo on Ni's site (4 P, which end at 2.31 to 2.47 Å).", "A learned potential (PET-OMat) gave DFT its first guesses, and found no other low minimum by pushing the atoms around this pair, leaving aside any in which it goes back. Also relaxed: Mo–Ni (2.70 Å), 0.25 eV higher. That comparison is only on the relaxation's coarser k-points.", "The remaining notes are on the crystal's structure and ground state.", "Learned potentials relaxed some other structures of this formula and put them higher, and DFT didn't calculate them, so one may still be lower."]}, "run_times": {"this_property": ["The learned potential PET-OMat, relaxations of a supercell with an antisite pair (54 atoms, 2 defect positions): 21 s on 16 vCPUs (AMD EPYC).", "r²SCAN relaxation in a fixed cell, 3 runs (54 atoms, 3×3×3 k-mesh): from 39 s (4 steps) to 65 s (5 steps) on 16 vCPUs (AMD EPYC), summing to 2.5 min.", "r²SCAN single point, 5 runs (54 atoms): from 53 s (3×3×3 k-mesh, spin-polarised) to 3.8 min (6×6×6 k-mesh) on 16 vCPUs (AMD EPYC), summing to 8.2 min.", "r²SCAN single point, 2 runs (9 atoms): 11 s (162 k-points) and 34 s (1,296 k-points) on 4 vCPUs (AMD EPYC).", "Together these used 3.0 vCPU-hours.", "Its runs, timed or not, include those on the perfect crystal."]}}